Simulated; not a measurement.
{"formula": "MgAg3Zn2", "space_group": "Cmmm", "property": "plasma frequency and Fermi velocity", "method": {"name": "r²SCAN", "program": "The DFT code and BoltzTraP2 26.3.1", "known_error": "In our tests on 28 metals, its plasma frequencies missed the measured ones by 13% in the median and were mostly too high, most of all in the magnets Fe and FeSn, at 1.7 and 2.6 times the measured."}, "notes": ["BoltzTraP2 interpolated the bands from 2268 irreducible k-points. The sums over the Fermi surface are at 300 K, without spin–orbit coupling. The plasma frequency is Drude's, unscreened. All electrons are taken to have one mean free path λ, which isn't calculated. Correlations that make electrons heavier are left out."], "values": {"plasma_frequency_eV": 7.79, "rms_fermi_velocity_1e5_m_per_s": 12.9, "resistivity_times_mean_free_path_1e-16_ohm_m2": 10.9, "lowest_plasma_frequency_eV": 7.22, "highest_plasma_frequency_eV": 8.33, "resistivity_times_mean_free_path_along_best_axis_1e-16_ohm_m2": 9.69, "resistivity_times_mean_free_path_along_worst_axis_1e-16_ohm_m2": 12.3}, "structure": {"cell": {"a": 4.502, "b": 13.423, "c": 3.226}, "sites": [["Mg", "2a", 0, 0, 0], ["Ag", "2c", 0.5, 0, 0.5], ["Ag", "4j", 0, 0.1752, 0.5], ["Zn", "4i", 0, 0.339, 0]], "relaxed_in": "r²SCAN", "starting_structure": "a calculated one from the Alexandria database"}, "ground_state": {"method": "r²SCAN", "program": "dft", "energy_above_hull_meV_per_atom": 17, "magnetic_order": "none"}, "notes_on_the_results": {"notes": ["The plasma frequency is 8.33 eV along a, 7.78 along c and 7.22 along b, with a root mean square of 7.79. On their own k-mesh, these sums have 0.23 states per eV and atom at the Fermi level.", "The resistivity times λ is 9.69 × 10⁻¹⁶ Ω m² along a, 11.1 along c and 12.3 along b, with a harmonic mean of 10.9."]}, "run_times": {"this_property": ["r²SCAN single point with band energies, 4 runs (6 atoms, 432 k-points): from 10 s (bands at 136 k-points) to 15 s (bands at 320 k-points) on 4 vCPUs (AMD EPYC), summing to 51 s.", "r²SCAN single point with band energies, 4 runs (6 atoms, 432 k-points): from 8 s (bands at 342 k-points) to 15 s (bands at 1,134 k-points) on 16 vCPUs (AMD EPYC), summing to 48 s.", "BoltzTraP2, band interpolation and Boltzmann transport, 4 runs (6 atoms, 4 bands): from 8 s (136 irreducible k-points) to 34 s (2,268 irreducible k-points) on 4 vCPUs (AMD EPYC), summing to 64 s.", "Together these used 20 vCPU-minutes."]}}